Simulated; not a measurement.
{"stack_from_the_bottom_up": "Cu(111) | Ru2Si(010)", "subject": "The electrical resistance and the adhesion of a clean, sharp join of two conductors, as at the floor of a via in a chip's wiring.", "series": ["Sharp joins with Cu(111) (what changes is the other conductor, and with it the match of the lattices)", "Sharp joins with Ru2Si(010) (what changes is the other conductor, and with it the match of the lattices)"], "method": {"structure": "Plane-wave PAW r²SCAN in our DFT code, at 0 K, with a smooth cutoff centred on 450 eV and no spin–orbit coupling. The slab has 190 atoms and 114 Å², with vacuum beyond it and a dipole correction. Its crystals share one plane lattice, at which each bulk was relaxed along the normal. Each lead's outer planes keep that bulk's spacing, and the upper ones move as one block. The rest was relaxed with 8 k-points in the plane and 0.2 eV of Gaussian smearing, without spin.", "search": "The learned potentials PET-MAD-XS and PET-MAD proposed forms, in 360 relaxations and short anneals. Those varied each crystal's translation and twin, and the number of each lead's atoms at its face (by whole formula units), which come from or go to its bulk. 2 of 2 independent searches ended within 0.01 J/m² of PET-MAD's lowest. r²SCAN relaxed 6 forms, and the lowest that kept both leads' crystals whole is given. The faces, their terminations and orientation, and the repeat were chosen, and not searched. The interfaces were kept sharp, so mixing and reaction weren't tried.", "resistance": "Landauer transmission at zero bias between two semi-infinite perfect crystals, from plane-wave PAW DFT in our DFT code, in r²SCAN, PBEsol and LAK (the meta-GGA of Lebeda, Aschebrock and Kümmel), all on one structure. The junction's potential comes from a slab of 398 atoms, with about 15 Å or more of each crystal, k-points that span 38 Å or more, a Gaussian smearing of 0.1 eV and no search for lower electronic states. Each crystal's potential comes from a bulk run of its own. The plane waves fade out smoothly around 450 eV in r²SCAN, 360 eV in PBEsol and 570 eV in LAK. The conductance per area, G, is averaged over the electrons' energies at 300 K, with the atoms at rest, and is summed over 50 inequivalent k-points in r²SCAN, on a fixed mesh of 12×8. With G₁ and G₂ the perfect crystals' ballistic conductances, the specific resistance is 1/G − (1/G₁ + 1/G₂)/2, a formula that takes the arriving electrons' directions to be randomised. 1 fΩ m² is 10⁻¹⁵ Ω m².", "adhesion": "The work of adhesion parts two materials. A bare lead is left with a perfect, pure face, for which any atoms come from or go to its bulk. Each half keeps the stack's plane lattice, and was shaken and relaxed by r²SCAN, with no search for reconstructions. The energies are single points with 16 k-points and 0.15 eV of smearing, extrapolated to none, each with a search for lower electronic states, which tries other magnetic orders in r²SCAN only. PBEsol and RPBE use r²SCAN's structures, scaled evenly to their own mean volume of the two leads."}, "checks_and_errors": {"resistance": "This method missed its lab check. On sharp joins of 27 pairs of elemental metals, the main method differed from the resistances measured in cold, mostly sputtered multilayers by a factor of 1.8 on average, with 16 too high, and several off by over threefold. A magnet counted by a quarter of the sum of its two spins' resistances. Without the 4 pairs that mix most in those samples the mean factor was 1.6. Where two pairs' measurements differ by over 75%, it ordered them rightly 83% of the time. Through a layer of h-BN it was many orders of magnitude under the one measurement, whose transferred sheet may not have been in clean contact. We found no usable measurement for a conducting liner, a residue or a compound's join. As a second code, SIESTA with TBtrans repeated 88 of our smaller junctions in PBEsol, on the same structures and by the same formula. Of those, 53 had a liner or residue, and 81 were drawn at random. It gave no result on 2 more. It hadn't finished 2 more. Our DFT code's whole resistance differed from SIESTA's by a median 1.9%, and by at most 17%.", "adhesion": "Works of adhesion missed our lab check, on 12 similar pairs, nearly all with Cu. Clean cells at 0 K differed from the measurements, most of which were made hot, by 99% of their size on average (10 too high).", "our_tests_of_these_stacks": "In 12 stacks, longer leads with refined k-points moved the resistance by under 4%, but by 9% through graphene. In eight, denser k-points moved the work by under 1%. Relaxing 4 Å more of each lead moved the work by up to 3%, and the resistance by up to 4% in six joins and by 5, 9 and 21% through three crystalline films. In 12 joins drawn at random, a search of twice the effort from another seed found a form over 0.01 J/m² lower once, by 0.02 J/m². Another orientation can change both values far more. ", "limits": "A real join is often rough, mixed or contaminated. A small repeat has no widely spaced misfit dislocations, and fixes the crystals' orientation and strain."}, "layers_in_r²SCAN": {"lower Cu": {"crystal": "fcc", "surface_cells": 20, "principal_strains_in_the_plane_percent": [1.8, 0.9], "strain_along_the_normal_percent": -1.0}, "upper Ru2Si": {"crystal": "space group Pnma", "axes_of_its_indices_A": [5.3, 4.0, 7.4], "surface_cells": 3, "principal_strains_in_the_plane_percent": [-0.8, -1.8], "strain_along_the_normal_percent": 1.3, "least_angle_between_its_closest_rows_and_those_of_the_crystal_below_deg": 2}, "atoms_added_to_the_lower_and_the_upper_lead's_perfect_face": [0, 0]}, "resistance": {"by_method": {"r²SCAN": {"specific_resistance_fOhm_m2": 1.19, "conductance_per_fOhm_m2": 0.4382, "perfect_crystal's_ballistic_conductance_per_fOhm_m2": {"lower Cu": 1.12, "upper Ru2Si": 0.774}, "percent_of_channels_reflected": {"lower Cu": 60.7, "upper Ru2Si": 43.4}, "percent_that_must_reflect_for_want_of_a_channel_at_the_same_wavevector_of_this_cell": {"lower Cu": 31.0, "upper Ru2Si": 0.0}, "change_in_the_resistance_on_every_other_k_point_percent": 0.4}, "PBEsol": {"specific_resistance_fOhm_m2": 1.21, "conductance_per_fOhm_m2": 0.433, "perfect_crystal's_ballistic_conductance_per_fOhm_m2": {"lower Cu": 1.11, "upper Ru2Si": 0.764}, "percent_of_channels_reflected": {"lower Cu": 61.1, "upper Ru2Si": 43.3}, "percent_that_must_reflect_for_want_of_a_channel_at_the_same_wavevector_of_this_cell": {"lower Cu": 31.0, "upper Ru2Si": 0.0}, "change_in_the_resistance_on_every_other_k_point_percent": 0.1}, "LAK": {"specific_resistance_fOhm_m2": 1.18, "conductance_per_fOhm_m2": 0.4416, "perfect_crystal's_ballistic_conductance_per_fOhm_m2": {"lower Cu": 1.11, "upper Ru2Si": 0.782}, "percent_of_channels_reflected": {"lower Cu": 60.4, "upper Ru2Si": 43.6}, "percent_that_must_reflect_for_want_of_a_channel_at_the_same_wavevector_of_this_cell": {"lower Cu": 30.0, "upper Ru2Si": 0.0}, "change_in_the_resistance_on_every_other_k_point_percent": -0.1}}, "range_across_methods_as_percent_of_their_mean": 2.4, "what_it_adds_to_a_via_of_10_by_10_nm_in_r²SCAN_ohm": 11.9, "specific_resistance_if_the_join_scattered_every_electron_at_random_from_r²SCAN's_leads_fOhm_m2": 1.09}, "adhesion": {"lower Cu | upper Ru2Si": {"work_of_adhesion_J_m2": {"r²SCAN": 2.86, "PBEsol": 3.1, "RPBE": 2.18}, "work_functions_of_the_parted_faces_in_r²SCAN_eV": {"lower half": 4.79, "upper half": 4.81}}}, "bonds_and_charges_in_r²SCAN": {"lower Cu | upper Ru2Si": {"spacing_of_the_two_first_layers_A": 2.22, "their_ranges_of_heights_A": [0.36, 0.22], "pairs_of_the_two_materials": {"Cu-Si": {"shortest_A": 2.34, "within_2.92_A": {"per_nm2": 10.6, "mean_A": 2.56}}, "Cu-Ru": {"shortest_A": 2.44, "within_3.32_A": {"per_nm2": 36.9, "mean_A": 2.77}}}, "atoms_at_the_interface": {"lower Cu": {"Cu": {"atoms": 20, "mean_bader_charge_e": 0.01, "mean_hirshfeld_moment_muB": 0.0}}, "upper Ru2Si": {"Si": {"atoms": 6, "mean_bader_charge_e": 0.71, "mean_hirshfeld_moment_muB": 0.0}, "Ru": {"atoms": 12, "mean_bader_charge_e": -0.39, "mean_hirshfeld_moment_muB": 0.0}}}}, "the leads' deeper relaxed planes": {"lower Cu": {"Cu": {"atoms": 40, "mean_bader_charge_e": 0.0, "mean_hirshfeld_moment_muB": 0.0}}, "upper Ru2Si": {"Si": {"atoms": 12, "mean_bader_charge_e": 0.83, "mean_hirshfeld_moment_muB": 0.0}, "Ru": {"atoms": 24, "mean_bader_charge_e": -0.41, "mean_hirshfeld_moment_muB": 0.0}}}, "net_bader_charge_e_per_nm2": {"lower Cu": 0.2, "upper Ru2Si": -0.2}}, "structure": {"about": "The relaxed slab. Its first 40 atoms and its next 36 are perfect crystal, which the lower and the upper lead continue.", "cell_A": [[8.9168, 0.0, 0.0], [0.044, 12.7534, 0.0], [0.0, 0.0, 32.0]], "atoms_A": [["Cu", 3.036, 5.088, 8.544], ["Cu", 5.269, 6.363, 8.544], ["Cu", 7.503, 7.639, 8.544], ["Cu", 0.82, 8.914, 8.544], ["Cu", 3.053, 10.189, 8.544], ["Cu", 5.287, 11.465, 8.544], ["Cu", 7.52, 12.74, 8.544], ["Cu", 0.793, 1.262, 8.544], ["Cu", 3.027, 2.537, 8.544], ["Cu", 5.26, 3.812, 8.544], ["Cu", 7.494, 5.088, 8.544], ["Cu", 0.811, 6.363, 8.544], ["Cu", 3.044, 7.639, 8.544], ["Cu", 5.278, 8.914, 8.544], ["Cu", 7.512, 10.189, 8.544], ["Cu", 0.828, 11.465, 8.544], ["Cu", 3.062, 12.74, 8.544], ["Cu", 5.252, 1.262, 8.544], ["Cu", 7.485, 2.537, 8.544], ["Cu", 0.802, 3.812, 8.544], ["Cu", 3.795, 6.36, 6.5], ["Cu", 6.028, 7.635, 6.5], ["Cu", 8.262, 8.91, 6.5], ["Cu", 1.579, 10.186, 6.5], ["Cu", 3.812, 11.461, 6.5], ["Cu", 6.046, 12.736, 6.5], ["Cu", 8.235, 1.258, 6.5], ["Cu", 1.552, 2.534, 6.5], ["Cu", 3.786, 3.809, 6.5], ["Cu", 6.019, 5.084, 6.5], ["Cu", 8.253, 6.36, 6.5], ["Cu", 1.57, 7.635, 6.5], ["Cu", 3.803, 8.91, 6.5], ["Cu", 6.037, 10.186, 6.5], ["Cu", 8.271, 11.461, 6.5], ["Cu", 1.587, 12.736, 6.5], ["Cu", 3.777, 1.258, 6.5], ["Cu", 6.011, 2.534, 6.5], ["Cu", 8.244, 3.809, 6.5], ["Cu", 1.561, 5.084, 6.5], ["Si", 0.774, 3.709, 22.98], ["Si", 6.748, 12.211, 22.98], ["Si", 3.761, 7.96, 22.98], ["Si", 4.1, 4.496, 22.98], ["Si", 1.113, 0.245, 22.98], ["Si", 7.087, 8.747, 22.98], ["Ru", 7.302, 4.214, 22.98], ["Ru", 4.359, 12.716, 22.98], ["Ru", 1.372, 8.465, 22.98], ["Ru", 8.353, 6.657, 22.98], ["Ru", 5.366, 2.406, 22.98], ["Ru", 2.423, 10.908, 22.98], ["Ru", 2.012, 5.815, 22.98], ["Ru", 7.941, 1.564, 22.98], ["Ru", 4.999, 10.066, 22.98], ["Ru", 2.662, 2.132, 22.98], ["Ru", 8.636, 10.634, 22.98], ["Ru", 5.649, 6.383, 22.98], ["Si", 1.429, 7.068, 25.01], ["Si", 7.359, 2.817, 25.01], ["Si", 4.416, 11.32, 25.01], ["Si", 7.019, 6.281, 25.01], ["Si", 4.032, 2.03, 25.01], ["Si", 1.089, 10.532, 25.01], ["Ru", 3.817, 6.563, 25.01], ["Ru", 0.83, 2.312, 25.01], ["Ru", 6.804, 10.815, 25.01], ["Ru", 2.766, 4.12, 25.01], ["Ru", 8.74, 12.622, 25.01], ["Ru", 5.753, 8.371, 25.01], ["Ru", 0.191, 4.963, 25.01], ["Ru", 6.121, 0.711, 25.01], ["Ru", 3.178, 9.214, 25.01], ["Ru", 8.457, 8.646, 25.01], ["Ru", 5.47, 4.394, 25.01], ["Ru", 2.483, 0.143, 25.01], ["Cu", 0.751, 1.177, 14.686], ["Cu", 2.881, 2.521, 14.785], ["Cu", 5.076, 3.788, 14.555], ["Cu", 7.391, 4.995, 14.768], ["Cu", 0.74, 6.393, 14.712], ["Cu", 3.076, 7.695, 14.699], ["Cu", 5.179, 9.04, 14.624], ["Cu", 7.551, 10.083, 14.693], ["Cu", 0.82, 11.494, 14.694], ["Cu", 3.039, 0.034, 14.443], ["Cu", 5.136, 1.325, 14.596], ["Cu", 7.429, 2.432, 14.745], ["Cu", 0.781, 3.821, 14.729], ["Cu", 3.01, 5.203, 14.662], ["Cu", 5.287, 6.384, 14.798], ["Cu", 7.423, 7.631, 14.727], ["Cu", 0.922, 8.964, 14.712], ["Cu", 3.062, 10.342, 14.62], ["Cu", 5.296, 11.536, 14.707], ["Cu", 7.456, 12.649, 14.709], ["Cu", 1.492, 2.533, 12.662], ["Cu", 3.684, 3.833, 12.602], ["Cu", 5.983, 5.114, 12.664], ["Cu", 8.202, 6.348, 12.674], ["Cu", 1.554, 7.635, 12.646], ["Cu", 3.76, 8.944, 12.611], ["Cu", 6.039, 10.218, 12.629], ["Cu", 8.246, 11.451, 12.643], ["Cu", 1.538, 12.736, 12.576], ["Cu", 3.743, 1.337, 12.549], ["Cu", 5.989, 2.566, 12.604], ["Cu", 8.201, 3.806, 12.681], ["Cu", 1.503, 5.101, 12.652], ["Cu", 3.781, 6.393, 12.649], ["Cu", 5.996, 7.66, 12.664], ["Cu", 8.273, 8.883, 12.665], ["Cu", 1.556, 10.205, 12.617], ["Cu", 3.831, 11.477, 12.548], ["Cu", 5.972, 0.017, 12.626], ["Cu", 8.192, 1.25, 12.648], ["Cu", 2.254, 3.814, 10.583], ["Cu", 4.513, 5.099, 10.595], ["Cu", 6.745, 6.37, 10.602], ["Cu", 0.063, 7.625, 10.598], ["Cu", 2.293, 8.908, 10.579], ["Cu", 4.545, 10.18, 10.564], ["Cu", 6.765, 11.473, 10.582], ["Cu", 0.067, 12.738, 10.575], ["Cu", 2.255, 1.271, 10.568], ["Cu", 4.509, 2.566, 10.559], ["Cu", 6.744, 3.831, 10.591], ["Cu", 0.046, 5.085, 10.598], ["Cu", 2.29, 6.357, 10.593], ["Cu", 4.526, 7.642, 10.591], ["Cu", 6.77, 8.913, 10.601], ["Cu", 0.067, 10.179, 10.589], ["Cu", 2.305, 11.46, 10.564], ["Cu", 4.502, 0.005, 10.558], ["Cu", 6.73, 1.27, 10.577], ["Cu", 0.034, 2.539, 10.597], ["Si", 1.538, 7.031, 16.909], ["Si", 7.477, 2.831, 17.049], ["Si", 4.381, 11.241, 16.904], ["Si", 6.951, 6.359, 16.87], ["Si", 4.019, 2.1, 16.905], ["Si", 1.008, 10.572, 16.896], ["Ru", 3.845, 6.543, 16.93], ["Ru", 0.857, 2.384, 16.906], ["Ru", 6.766, 10.944, 16.889], ["Ru", 2.766, 4.146, 16.92], ["Ru", 8.787, 12.694, 16.898], ["Ru", 5.812, 8.394, 16.914], ["Ru", 0.07, 5.057, 16.903], ["Ru", 6.1, 0.82, 16.852], ["Ru", 3.039, 9.19, 16.867], ["Ru", 8.566, 8.564, 16.883], ["Ru", 5.644, 4.329, 16.878], ["Ru", 2.524, 0.13, 16.824], ["Si", 0.765, 3.76, 18.936], ["Si", 6.731, 12.272, 18.934], ["Si", 3.736, 7.988, 18.924], ["Si", 4.147, 4.493, 18.879], ["Si", 1.166, 0.232, 18.934], ["Si", 7.138, 8.776, 18.915], ["Ru", 7.305, 4.25, 19.018], ["Ru", 4.361, 12.736, 18.889], ["Ru", 1.357, 8.484, 18.965], ["Ru", 8.356, 6.675, 18.97], ["Ru", 5.383, 2.416, 18.943], ["Ru", 2.439, 10.914, 18.902], ["Ru", 2.018, 5.799, 18.916], ["Ru", 7.989, 1.534, 18.944], ["Ru", 5.006, 10.026, 18.878], ["Ru", 2.636, 2.13, 18.894], ["Ru", 8.601, 10.668, 18.881], ["Ru", 5.62, 6.388, 18.898], ["Si", 1.441, 7.077, 20.951], ["Si", 7.37, 2.814, 20.964], ["Si", 4.441, 11.33, 20.92], ["Si", 7.01, 6.288, 20.95], ["Si", 4.025, 2.045, 20.943], ["Si", 1.087, 10.545, 20.922], ["Ru", 3.814, 6.573, 20.955], ["Ru", 0.838, 2.319, 20.961], ["Ru", 6.8, 10.817, 20.945], ["Ru", 2.774, 4.123, 20.942], ["Ru", 8.75, 12.617, 20.967], ["Ru", 5.758, 8.371, 20.945], ["Ru", 0.2, 4.994, 20.982], ["Ru", 6.108, 0.733, 20.966], ["Ru", 3.18, 9.253, 20.961], ["Ru", 8.469, 8.663, 20.973], ["Ru", 5.469, 4.4, 20.968], ["Ru", 2.516, 0.141, 20.958]]}, "run_times": ["r²SCAN relaxation of a bulk crystal, in our DFT code (1 atoms): 5 s on 8 vCPUs (AMD EPYC).", "r²SCAN relaxation of a bulk crystal, in our DFT code (12 atoms): 14 s on 16 vCPUs (AMD EPYC).", "r²SCAN relaxation of the bulk crystals on their common plane lattice, in our DFT code (12 atoms): 77 s on 16 vCPUs (Intel Xeon).", "search for the stack's forms with the learned potentials PET-MAD-XS and PET-MAD, 2 runs (190 atoms): 739 to 1,015 s each on 16 vCPUs (AMD EPYC, Intel Xeon).", "r²SCAN relaxation of the stack, in our DFT code, 6 runs (187 to 190 atoms): 24 to 39 s each on one H100.", "r²SCAN single point of a strained bulk crystal, in our DFT code (1 atoms): 139 s on 16 vCPUs (Intel Xeon).", "r²SCAN single point, in our DFT code (190 atoms): 182 s on one H100.", "r²SCAN relaxation of one of the parted halves, in our DFT code, 2 runs (90 to 100 atoms): 159 to 174 s each on 16 vCPUs (AMD EPYC, Intel Xeon).", "r²SCAN single point, in our DFT code, 2 runs (90 to 100 atoms): 1,178 to 1,333 s each on 16 vCPUs (AMD EPYC).", "PBEsol relaxation of a bulk crystal, in our DFT code (1 atoms): 5 s on 8 vCPUs (AMD EPYC).", "PBEsol relaxation of a bulk crystal, in our DFT code (12 atoms): 50 s on 16 vCPUs (Intel Xeon).", "PBEsol single point, in our DFT code, 2 runs (90 to 100 atoms): 256 to 812 s each on 16 vCPUs (AMD EPYC, Intel Xeon).", "RPBE relaxation of a bulk crystal, in our DFT code (1 atoms): 5 s on 8 vCPUs (AMD EPYC).", "RPBE relaxation of a bulk crystal, in our DFT code (12 atoms): 37 s on 16 vCPUs (AMD EPYC).", "RPBE single point, in our DFT code, 2 runs (90 to 100 atoms): 282 to 495 s each on 16 vCPUs (AMD EPYC).", "PBEsol single point, in our DFT code (190 atoms): 2,121 s on 32 vCPUs (Intel Xeon).", "RPBE single point, in our DFT code (190 atoms): 2,438 s on 32 vCPUs (Intel Xeon).", "r²SCAN transmission in our DFT code (398 atoms): 305 s on one H100.", "PBEsol transmission in our DFT code (398 atoms): 243 s on one H100.", "LAK transmission in our DFT code (398 atoms): 364 s on one H100."]}